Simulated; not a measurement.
{"formula": "Ba6Pt2Br3Cl", "space_group": "C2/m", "property": "Bader charges", "method": {"name": "r²SCAN+rVV10, with Bader's analysis of the density", "program": "our DFT code", "known_error": "In our tests on over 100 crystals, our DFT code's and VASP's mean charges of an element differed by 0.01 e in the median, and by about 0.3 e at most, in perchlorates, where our DFT code's match a calculation with all the electrons."}, "notes": ["Sites are numbered by element in the order of the structure's list, and are given only where an element's atoms differ by 0.05 e or more.", "A Bader charge is not an oxidation state: in a salt it's usually smaller, and in an alloy it also counts how the atoms share the space.", "Our own script averages the atoms' charges, and gives any maximum of the density on a bond between two like atoms of a non-metal or metalloid to those atoms.", "Electrons between the atoms, as in an electride, count as an atom's unless the density has a maximum there.", "The values leave out spin–orbit coupling."], "values": {"mean_charges_e": {"Ba": 1.24, "Pt": -1.91, "Br": -0.9, "Cl": -0.92}, "charges_of_unlike_sites_e": {"Ba1": 1.27, "Ba2": 1.17, "Ba3": 1.27}, "mean_basin_volumes_Å3": {"Ba": 30.4, "Pt": 42.5, "Br": 42.0, "Cl": 34.1}}, "structure": {"cell": {"a": 20.611, "b": 4.492, "c": 9.675, "beta": 107.36}, "sites": [["Ba", "4i", 0.1701, 0, 0.6144], ["Ba", "4i", 0.176, 0, 0.0634], ["Ba", "4i", 0.4852, 0, 0.2479], ["Pt", "4i", 0.3339, 0, 0.1704], ["Br", "2a", 0, 0, 0], ["Br", "4i", 0.3438, 0, 0.6645], ["Cl", "2c", 0, 0, 0.5]], "relaxed_in": "r²SCAN+rVV10", "starting_structure": "a calculated one from the Alexandria database"}, "ground_state": {"method": "r²SCAN+rVV10", "program": "our DFT code", "energy_above_hull_meV_per_atom": 33, "magnetic_order": "none"}, "run_times": {"this_property": ["Our DFT code, r²SCAN+rVV10 single point with Bader charges (12 atoms, 225 k-points): 29 s on 16 vCPUs (Intel Xeon)."]}}